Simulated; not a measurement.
{"material": "amorphous Si₆₀Ca₃₀Al₁₀ oxide", "nominal_atomic_percent": {"Al": 3.77, "Ca": 11.32, "O": 62.26, "Si": 22.64}, "how_its_cells_were_made": "The learned potential PET-MAD-S 1.6 cooled 6 melts of about 101 atoms (starting temperature 3800 to 4200 K) at 84 to 93 K/ps, with its pressure corrected to DFT's, to 45% of their starting temperature, and then to 300 K in a few ps. VASP, in r²SCAN+rVV10 without spin, then relaxed each glass's atoms and volume at 0 K. Springs kept the hot anions from pairing. So fast a quench leaves more disorder than a real glass has, and the composition may really crystallise or unmix.", "cells": 5, "density": {"method": "The volume that VASP's r²SCAN+rVV10 gave after the learned potential's quench.", "known_error": "It was 4% from the measured density (root mean square) in 45 oxide glasses and dense films.", "g_per_cm3": 2.65}, "thermal_conductivity": {"method": "Calculated by the harmonic theory of Allen and Feldman, in r²SCAN+rVV10 without spin, by our plane-wave PAW DFT code. That relaxed each cell's atoms again at its volume, to 0.003 eV/Å, and found its force constants by perturbation theory, at 500 eV and Γ. They were interpolated to 4×4×4 wavevectors, with the long-ranged forces of the Born charges. A mode's diffusivity sums its couplings to the others by the heat flux, and we gave that sum's delta function a Gaussian's standard deviation of 1.3 to 1.4 meV, which is four spacings of the lower half of the modes. The modes have Bose–Einstein statistics, and the structure is frozen at every temperature. Anharmonicity, the long free paths of sound waves, any electrons' heat and a film's interfaces are left out.", "known_error": "It usually reads low, and it failed its check on films. For about 55 bulk oxide glasses at room temperature, it gave a median 0.8 of the measured value, and 0.65 to 1.1 for eight in ten. About a quarter of those were measured as diffusivities, which we multiplied by our own heat capacities. For 19 oxide and nitride films the median was 0.8 too, but that range was 0.5 to 1.6, and it predicted the changes between one laboratory's films no better than assuming none. In–Zn and In–Ga–Zn oxides read 0.45 to 0.75, and no oxide of Hf or Zr could be checked. Other temperatures are nearly unchecked, and the cold values can be much lower still, as Si₃N₄'s was at 100 K.", "numerical_tests": "In tests on three to fourteen oxide cells each, other k-points, a higher cutoff or HSE06 moved the value at 300 K by under 2%. Twice the atoms moved Al₂O₃'s by 2%, and SiO₂'s by −1 ± 8%. VASP's force constants, with our own sum, agreed within 3% in two cells.", "cautions": ["Some of these results are doubtful; see the notes after them."], "at_300_k_w_per_m_k": 0.827, "its_standard_error_over_the_cells": 0.02, "by_cell_at_300_k_w_per_m_k": {"1": 0.848, "2": 0.801, "3": 0.902, "4": 0.763, "5": 0.822}, "thermal_diffusivity_at_300_k_mm2_per_s": 0.423, "by_temperature_w_per_m_k": {"100 K": 0.435, "150 K": 0.594, "200 K": 0.699, "250 K": 0.773, "300 K": 0.827, "400 K": 0.9, "500 K": 0.945, "600 K": 0.974}, "notes_on_the_results": {"cautions": ["In cell 1, some interpolated modes away from Γ are imaginary, and are left out."]}}, "minimum_thermal_conductivity": {"method": "Cahill and Pohl's formula, for comparison, with the speeds of sound from Voigt's averages of VASP's r²SCAN+rVV10 elastic constants. For those a learned potential proposed how the ions follow a strain.", "known_error": "For about 75 oxides and nitrides, the value at 300 K was a median 1.0 times the measured one, and 0.7 to 1.6 for eight in ten. Such cells' Young's moduli average about a fifth under the measured ones, so the speeds are probably a tenth low.", "longitudinal_and_transverse_speeds_km_per_s": [5.69, 3.18], "at_300_k_w_per_m_k": 1.0, "at_high_temperature_w_per_m_k": 1.2}, "thermodynamics": {"method": "Our harmonic sums over the same r²SCAN+rVV10 modes of our DFT code, at constant volume.", "known_error": "They weren't checked against measurements. They leave out anharmonicity, expansion, the glass transition and the configurational entropy.", "heat_capacity_j_per_g_k": {"100 K": 0.281, "150 K": 0.434, "200 K": 0.557, "250 K": 0.656, "300 K": 0.737, "400 K": 0.855, "500 K": 0.933, "600 K": 0.985}, "vibrational_entropy_at_300_k_j_per_k_and_mole_of_atoms": 15.9, "zero_point_energy_mev_per_atom": 92.2}, "vibrations": {"method": "Our sums over the same harmonic r²SCAN+rVV10 modes and Allen–Feldman diffusivities of our DFT code, with the cells pooled. A participation ratio is 1 where all atoms share a mode's energy equally.", "known_error": "They weren't checked against measurements. In four cells of various glasses, VASP's wavenumbers agreed within about 5 cm⁻¹ (root mean square). So small a cell describes the lowest band poorly, and overstates a localised mode's participation ratio.", "columns": ["per cent of the modes", "their mean diffusivity in mm²/s", "per cent of the conductivity at 300 K", "their mean participation ratio at Γ", "per cent of the infrared intensity at Γ, by the Born charges of every cell"], "by_wavenumber_per_cm": {"0 to 100": [6.3, 0.813, 18.5, 0.4, 0.5], "100 to 200": [14.8, 0.595, 30.8, 0.39, 2.9], "200 to 300": [14.4, 0.458, 21.5, 0.42, 5.1], "300 to 400": [13.1, 0.327, 12.5, 0.45, 6.4], "400 to 500": [11.7, 0.288, 8.5, 0.44, 10.7], "500 to 600": [7.0, 0.196, 2.9, 0.33, 4.4], "600 to 700": [5.0, 0.175, 1.5, 0.27, 4.3], "700 to 800": [5.6, 0.162, 1.3, 0.23, 6.6], "800 to 900": [3.6, 0.073, 0.3, 0.11, 6.6], "900 to 1000": [6.9, 0.139, 0.8, 0.16, 22.9], "1000 to 1100": [7.9, 0.207, 1.0, 0.2, 21.2], "1100 to 1200": [3.5, 0.207, 0.3, 0.1, 7.3], "1200 to 1300": [0.4, 0.155, 0.0, 0.03, 1.2]}}, "dielectric_response": {"method": "Perturbation theory in r²SCAN+rVV10 by our DFT code, on a shifted 2×2×2 mesh, with the ions' part from the harmonic modes at Γ. One soft mode can dominate that part in a cell, so these are medians over every cell.", "known_error": "These weren't themselves checked against measurements. In 356 oxide cells both constants were a median 2% above those of a method in VASP, whose static constant erred by about 25% against measured oxides. That one was 1.6 to 1.8 times too high for five of nine films with much La or Zr, and only 0.4 to 0.6 of the four highest measured constants, those of Nb₂O₅, SrTa₂O₆, LaLuO₃ and a bismuth borate.", "electronic_dielectric_constant": 2.5, "static_dielectric_constant": 6.79, "mean_born_charges_e": {"Al": 2.67, "Ca": 2.35, "O": -1.71, "Si": 3.1}}, "notes_on_the_results": {"remarks": ["One melt gave no relaxation. The relaxation stalled."]}, "run_times": ["r²SCAN+rVV10 relaxation, perturbation theory with a field and Allen–Feldman sums in our DFT code, 5 runs (98 to 103 atoms): 431 to 577 s each on 16 vCPUs (AMD EPYC)."]}